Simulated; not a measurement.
{"formula": "Sr2Cu2GaAlO7", "space_group": "Ima2", "property": "effective masses", "method": {"name": "r²SCAN without spin–orbit coupling or phonons, as the bare bands' conductivity masses, averaged over each edge's carriers at 300 K", "program": "The DFT code and BoltzTraP2 26.3.1"}, "notes": ["A carrier's mass is the harmonic mean over directions.", "The distance to the next band is the least at one k-point, among the states within 0.1 eV of the edge.", "The moments are held in their order, which a real crystal may have lost at 300 K. Another order, even of nearly the same energy, can halve or double a heavy mass.", "Values are capped at 50 mₑ. A heavier mass is only rough, and the interpolation's noise can make it far too light.", "Coordinates of k are in the reciprocal axes of the conventional cell.", "The remaining notes are on the crystal's structure and ground state.", "r²SCAN can choose the wrong magnetic order, or give one to a crystal that really has none."], "caution": "Some of these results are doubtful; see the notes after them.", "structure": {"cell": {"a": 22.822, "b": 5.346, "c": 5.256}, "sites": [["Sr", "8c", 0.1494, 0.0139, 0], ["Cu", "8c", 0.059, 0.501, 0.009], ["Ga", "4b", 0.25, 0.5693, 0.9582], ["Al", "4a", 0, 0, 0.0088], ["O", "4b", 0.25, 0.6076, 0.601], ["O", "8c", 0.0539, 0.1789, 0.1878], ["O", "8c", 0.0546, 0.6776, 0.3321], ["O", "8c", 0.1741, 0.0321, 0.52]], "relaxed_in": "r²SCAN", "starting_structure": "a calculated one from the Alexandria database"}, "values": {"electron_mass_mₑ": 4.0, "electron_masses_by_direction_mₑ": {"along c": 2.5, "along b": 2.9, "along a": "over 50"}, "electron_density_of_states_mass_mₑ": 8.9, "effective_density_of_conduction_states_at_300_K_per_cm3": 6.7e+20, "conduction_bottom_at": "near k = (1, 0.4, 0.44)", "distance_to_the_next_conduction_band_of_its_spin_eV": 0.0, "hole_mass_mₑ": 4.2, "hole_masses_by_direction_mₑ": {"along b": 2.7, "along c": 3.1, "along a": 28}, "hole_density_of_states_mass_mₑ": 6.0, "effective_density_of_valence_states_at_300_K_per_cm3": 3.7e+20, "valence_top_at": "zone-boundary point k = (0, 0.5, 0.5)", "distance_to_the_next_valence_band_of_its_spin_eV": 0.0}, "ground_state": {"method": "r²SCAN", "program": "dft", "energy_above_hull_meV_per_atom": 78, "magnetic_order": "antiferromagnetic"}, "notes_on_the_results": {"notes": ["The conduction band comes within 0.02 eV of its bottom at a point near k = (1, 0.41, 0.44) too.", "Electrons, whose edge lies at a point near k = (1, 0.4, 0.44): 2.54 mₑ along c, 2.88 along b and 120 along a, with a harmonic mean of 4.00. Their band comes within 0.02 eV of that edge at a point near k = (1, 0.41, 0.44). Their density-of-states mass, with all bands and valleys, is 8.91 mₑ. At the edge's own wavevector, the next band of its spin lies 0.07 eV higher. Among the states within 0.1 eV of the edge, that vertical distance falls to zero.", "HSE06 puts a band edge in another valley, so the masses may differ from these.", "The gap of these bands, 1.36 eV, is well under HSE06's, 3.59, but HSE06 can overstate the gaps of such compounds, so either may be the nearer.", "The remaining notes are on the crystal's structure and ground state.", "Without a U, the gap in r²SCAN of a compound with moments on an open d shell can be several times too narrow."], "on_the_method": {"known_error": "We have no test on magnets or on bands as narrow as its electrons' and holes', whose masses depend strongly on the functional, and whose real carriers often hop as small polarons."}}, "run_times": {"this_property": ["r²SCAN single point with band energies, 6 runs (26 atoms, 147 k-points, spin-polarised): from 50 s (bands at 1 k-point) to 3.6 min (bands at 320 k-points) on 16 vCPUs (AMD EPYC), summing to 14 min.", "BoltzTraP2, band interpolation and Boltzmann transport (26 atoms, 10 bands, 565 irreducible k-points): 5 s on 4 vCPUs (AMD EPYC).", "Together these used 3.7 vCPU-hours."]}}